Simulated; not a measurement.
{"material": "amorphous SiO₂/largely crystalline HfO₂ with an oxide layer of 75% Ag and 25% Mo", "family": "dipole layers between amorphous silica and largely crystalline hafnia", "design": {"dopant": "Mo", "codopant": "Ag", "share": 75}, "added_cations_1e14_per_cm2": {"Ag": 5.44, "Mo": 1.81}, "method": "Learned potentials made this structure. NEP89 quenched the two films, and PET-MAD relaxed them, and then, with every mass set to 25 u, melted the middle of the stack at 5000 K, held it at 3200 K for 4.5 ps, cooled it to 1400 K in 9 ps and then to 100 K, and relaxed it. r²SCAN at 500 eV (PAW, Γ point, dipole correction) then relaxed it for up to 12 steps, towards 0.12 eV/Å. Atoms tagged 0 stayed where the potentials put them, and those tagged 2 moved as one body. The undoped stacks' and crystalline oxides' values were calculated beforehand in the DFT code, with the same PAW files. A threshold shift is the vacuum step of a blank, which is the same stack with a layer of HfO₂, less this stack's.", "check_against_measurements": "This method missed its check: for six elements, differences between mean shifts were 0.32 V off, where 0.25 was allowed and predicting no change gives 0.44. That supports a large change's direction, and not its size. The other quantities are unchecked. No measured shift was compared for Ag. No measured shift was compared for Mo.", "limits": "There is no silicon channel, gate metal or fixed charge, and the layer was put at the interface by hand. The potentials have no explicit long-range electrostatics. PET-MAD's energies favour large dipoles more than r²SCAN's do, so it probably exaggerates differences between layers. The slab's free faces can set its gap. The melt's height is fixed by an assumed volume for each oxide, which the added thickness mostly repeats.", "note": "This is one small glass. Its step scatters from glass to glass by 0.6 to 1.2 V, depending on the layer, so only the mean of many is a prediction. A state's shares are as the DFT code divides it among the atoms, and another division would give other shares.", "zero_of_the_shifts": "The blank only adds HfO₂ to HfO₂, which should shift nothing, yet its vacuum step lies 0.26 ± 0.05 V from that of the stack with no layer, for an unknown cause. So the zero of these shifts is unsure by about that much, and those from the blank were mostly more negative than the measured ones.", "threshold_shift_of_all_cells_V": {"mean": -0.892, "standard_error": 0.084, "cells": 124, "mean_from_the_stack_with_no_layer": -0.617}, "r2SCAN": {"vacuum_step_hafnia_less_silica_eV": -1.558, "slab_gap_eV": 1.743, "highest_filled_state_shares": {"O": 0.33, "Si": 0.01, "Hf": 0.02, "Ag": 0.62, "Mo": 0.02}, "lowest_empty_state_shares": {"O": 0.37, "Si": 0.0, "Hf": 0.05, "Ag": 0.03, "Mo": 0.54}, "threshold_shift_V": 0.282, "largest_force_left_eV_per_angstrom": 0.894, "dopants": {"Ag": {"effective_coordination_number": 2.76, "oxygen_bond_angstrom": 2.222, "share_of_its_oxygens_on_Si": 0.15, "share_of_its_oxygens_on_Hf": 0.62}, "Mo": {"effective_coordination_number": 3.87, "oxygen_bond_angstrom": 1.794, "share_of_its_oxygens_on_Si": 0.11, "share_of_its_oxygens_on_Hf": 0.56}}, "Si_O_Si_bridges": 46, "oxygens_on_one_Si": 4, "O_O_bonds": 0}, "structure_from_the_learned_potentials": {"cell_angstrom": [10.5, 10.5, 29.0], "elements": "O O O O O O Si O Si Si Si O O O O O Si Si Si O O O O O O Si Si Si O O O Si O O O O Si O O O O Si O O O O Si Si O O Si Si O O Si O O O O O Si Si Si Si O O O Si O O O Si O O Hf O O Hf Hf Hf O O O Hf O O O O Hf O O O Hf O O Hf O O O O Hf O Hf O O Hf O O O O O O Hf Hf Hf O Hf Hf O O O Hf Hf O Hf O O O Hf O Hf O O O O O O O O Hf Hf O O Hf O O Ag Ag O Ag O O O Ag O O O Mo Ag Ag Mo", "tags": "01000110010010111010110110011101111010000110111101110000110000011010101022221112112112212212212122211122122221112211111112221112121121212122221111111111111111111", "positions_angstrom": [[2.609, 7.785, 8.152], [6.862, 4.895, 11.438], [5.663, 5.964, 8.369], [4.306, 8.141, 6.204], [8.296, 1.01, 6.041], [6.977, 7.496, 11.8], [8.772, 1.752, 11.615], [8.242, 5.737, 7.364], [5.286, 4.387, 8.303], [10.052, 4.395, 11.606], [10.488, 8.053, 6.318], [6.395, 3.799, 7.294], [3.081, 3.015, 11.49], [2.153, 3.563, 5.584], [5.432, 3.672, 9.718], [1.084, 9.76, 9.462], [2.482, 4.465, 11.214], [8.825, 5.439, 5.878], [1.316, 8.202, 9.02], [3.838, 4.085, 7.641], [4.623, 1.139, 10.111], [3.468, 5.71, 11.444], [0.274, 1.742, 5.874], [7.626, 2.409, 10.656], [6.131, 9.556, 12.887], [6.728, 1.001, 6.371], [0.624, 3.317, 6.118], [7.234, 10.384, 13.716], [7.872, 6.686, 9.621], [9.752, 0.822, 10.72], [6.477, 1.127, 7.999], [5.642, 0.248, 9.191], [1.09, 4.653, 12.098], [6.407, 9.752, 10.29], [5.527, 2.658, 12.095], [6.797, 8.0, 7.388], [0.865, 3.477, 9.197], [1.538, 8.068, 5.8], [9.853, 0.628, 8.068], [2.889, 5.972, 6.129], [6.051, 10.086, 5.947], [3.01, 7.291, 11.516], [1.208, 1.911, 9.446], [4.785, 4.361, 5.224], [3.706, 0.82, 12.656], [2.047, 4.457, 9.662], [4.201, 1.84, 11.56], [0.218, 0.623, 9.427], [9.567, 6.902, 5.58], [10.055, 3.955, 10.039], [5.937, 8.731, 11.505], [7.732, 6.226, 11.162], [9.976, 4.324, 5.548], [4.895, 9.647, 8.269], [7.15, 6.618, 8.181], [6.222, 2.207, 5.387], [2.39, 7.541, 12.966], [1.76, 7.511, 10.436], [7.487, 4.775, 5.115], [0.604, 3.731, 7.672], [3.409, 4.463, 6.107], [5.507, 8.925, 6.95], [6.265, 3.812, 5.673], [6.404, 3.43, 10.985], [4.412, 8.168, 11.259], [0.049, 7.833, 7.97], [9.477, 3.052, 12.356], [2.859, 7.511, 6.569], [9.188, 5.774, 11.786], [9.984, 9.557, 5.969], [8.185, 0.79, 12.763], [9.77, 0.587, 6.461], [8.865, 3.666, 21.871], [1.872, 8.917, 21.878], [7.115, 10.33, 22.356], [3.615, 1.271, 23.885], [10.382, 7.363, 19.713], [0.151, 0.622, 18.399], [2.036, 3.642, 19.778], [5.367, 2.418, 23.459], [7.318, 3.801, 14.812], [6.86, 2.602, 19.327], [3.621, 8.962, 23.836], [7.321, 0.825, 18.628], [6.951, 7.763, 19.405], [1.868, 6.195, 22.068], [7.118, 6.521, 23.88], [1.017, 8.565, 15.693], [7.117, 5.08, 22.355], [1.868, 3.667, 21.874], [7.804, 1.631, 16.744], [5.37, 3.664, 21.872], [3.616, 10.33, 22.36], [10.408, 0.402, 16.477], [8.867, 8.915, 21.874], [3.592, 6.287, 18.431], [0.119, 6.521, 23.883], [5.366, 0.943, 22.071], [7.118, 1.272, 23.881], [7.191, 10.146, 20.257], [9.57, 9.174, 16.132], [1.774, 7.421, 18.125], [8.866, 2.418, 23.456], [3.618, 3.712, 23.83], [2.005, 9.892, 18.077], [1.869, 7.666, 23.46], [1.868, 0.944, 22.07], [0.117, 1.272, 23.883], [3.619, 6.519, 23.881], [2.864, 1.766, 16.631], [6.272, 0.954, 14.536], [3.616, 4.945, 20.246], [0.117, 10.332, 22.359], [3.618, 5.08, 22.355], [8.752, 8.518, 19.773], [5.272, 5.25, 18.193], [5.424, 3.961, 19.707], [0.102, 6.016, 17.959], [7.172, 4.908, 20.298], [1.996, 4.915, 18.245], [9.223, 1.822, 19.125], [5.368, 7.667, 23.456], [1.867, 2.418, 23.458], [0.116, 8.963, 23.834], [5.213, 8.874, 19.617], [3.509, 10.12, 20.17], [3.933, 2.576, 19.397], [8.867, 0.942, 22.068], [1.851, 8.65, 19.786], [5.366, 8.915, 21.872], [3.469, 0.971, 18.283], [3.598, 7.519, 20.091], [5.368, 6.192, 22.066], [9.365, 7.43, 17.121], [7.115, 8.963, 23.831], [0.155, 9.962, 20.139], [7.117, 3.714, 23.832], [5.418, 0.14, 18.326], [0.114, 3.714, 23.83], [0.117, 5.082, 22.356], [8.868, 7.667, 23.459], [8.868, 6.194, 22.069], [0.152, 4.495, 20.158], [8.741, 3.711, 19.721], [8.17, 9.536, 14.739], [0.501, 5.298, 16.062], [3.289, 1.422, 14.636], [7.238, 6.252, 17.607], [3.63, 9.607, 15.669], [9.168, 4.666, 15.278], [1.56, 1.871, 19.018], [3.254, 6.799, 16.141], [4.319, 8.209, 17.883], [1.696, 3.472, 16.11], [8.796, 9.804, 18.131], [9.017, 4.763, 18.094], [5.312, 2.843, 16.555], [2.686, 8.436, 16.489], [1.368, 6.196, 14.313], [2.51, 9.64, 13.074], [6.66, 2.395, 15.622]]}, "structure_after_r2SCAN": {"cell_angstrom": [10.5, 10.5, 29.0], "elements": "O O O O O O Si O Si Si Si O O O O O Si Si Si O O O O O O Si Si Si O O O Si O O O O Si O O O O Si O O O O Si Si O O Si Si O O Si O O O O O Si Si Si Si O O O Si O O O Si O O Hf O O Hf Hf Hf O O O Hf O O O O Hf O O O Hf O O Hf O O O O Hf O Hf O O Hf O O O O O O Hf Hf Hf O Hf Hf O O O Hf Hf O Hf O O O Hf O Hf O O O O O O O O Hf Hf O O Hf O O Ag Ag O Ag O O O Ag O O O Mo Ag Ag Mo", "tags": "01000110010010111010110110011101111010000110111101110000110000011010101022221112112112212212212122211122122221112211111112221112121121212122221111111111111111111", "positions_angstrom": [[2.609, 7.785, 8.152], [6.844, 4.951, 11.4], [5.663, 5.964, 8.369], [4.306, 8.141, 6.204], [8.296, 1.01, 6.041], [6.985, 7.551, 11.826], [8.786, 1.8, 11.568], [8.242, 5.737, 7.364], [5.286, 4.387, 8.303], [10.062, 4.436, 11.595], [10.488, 8.053, 6.318], [6.395, 3.799, 7.294], [3.156, 3.131, 11.394], [2.153, 3.563, 5.584], [5.43, 3.663, 9.707], [1.112, 9.799, 9.418], [2.478, 4.553, 11.191], [8.825, 5.439, 5.878], [1.319, 8.229, 9.015], [3.838, 4.085, 7.641], [4.653, 1.121, 10.176], [3.452, 5.799, 11.44], [0.274, 1.742, 5.874], [7.652, 2.476, 10.606], [6.038, 9.665, 12.842], [6.728, 1.001, 6.371], [0.624, 3.317, 6.118], [7.082, 10.595, 13.646], [7.862, 6.73, 9.622], [9.761, 0.845, 10.697], [6.477, 1.127, 7.999], [5.647, 0.249, 9.195], [1.095, 4.695, 12.087], [6.446, 9.751, 10.26], [5.567, 2.713, 12.1], [6.797, 8.0, 7.388], [0.869, 3.524, 9.2], [1.538, 8.068, 5.8], [9.853, 0.628, 8.068], [2.889, 5.972, 6.129], [6.051, 10.086, 5.947], [2.998, 7.372, 11.528], [1.216, 1.956, 9.453], [4.785, 4.361, 5.224], [3.602, 1.058, 12.755], [2.026, 4.545, 9.641], [4.211, 1.915, 11.583], [0.237, 0.658, 9.414], [9.567, 6.902, 5.58], [10.053, 4.016, 10.022], [5.938, 8.771, 11.487], [7.73, 6.277, 11.166], [9.976, 4.324, 5.548], [4.895, 9.647, 8.269], [7.15, 6.618, 8.181], [6.222, 2.207, 5.387], [2.426, 7.651, 12.996], [1.743, 7.573, 10.454], [7.487, 4.775, 5.115], [0.604, 3.731, 7.672], [3.409, 4.463, 6.107], [5.507, 8.925, 6.95], [6.265, 3.812, 5.673], [6.42, 3.473, 10.961], [4.413, 8.219, 11.233], [0.049, 7.833, 7.97], [9.512, 3.073, 12.318], [2.859, 7.511, 6.569], [9.182, 5.808, 11.789], [9.984, 9.557, 5.969], [8.14, 0.839, 12.684], [9.77, 0.587, 6.461], [8.378, 4.575, 21.888], [1.385, 9.826, 21.894], [6.628, 11.24, 22.373], [3.128, 2.18, 23.902], [10.025, 8.246, 19.973], [-0.354, 1.51, 18.389], [1.593, 4.468, 19.808], [4.88, 3.327, 23.476], [7.541, 4.014, 14.28], [6.371, 3.477, 19.382], [3.134, 9.871, 23.853], [6.814, 1.713, 18.609], [6.468, 8.653, 19.472], [1.381, 7.104, 22.085], [6.631, 7.431, 23.897], [0.549, 9.266, 15.814], [6.63, 5.99, 22.372], [1.381, 4.576, 21.89], [6.964, 2.537, 16.717], [4.883, 4.573, 21.889], [3.13, 11.239, 22.376], [9.9, 1.187, 16.467], [8.38, 9.824, 21.891], [3.12, 7.143, 18.489], [-0.368, 7.431, 23.899], [4.879, 1.853, 22.087], [6.63, 2.181, 23.898], [6.7, 11.049, 20.265], [9.175, 9.879, 16.285], [1.299, 8.218, 18.221], [8.379, 3.328, 23.473], [3.132, 4.622, 23.847], [1.526, 10.72, 18.075], [1.382, 8.575, 23.477], [1.381, 1.854, 22.086], [-0.37, 2.182, 23.9], [3.132, 7.429, 23.898], [2.614, 2.647, 16.661], [6.167, 1.246, 14.355], [3.138, 5.83, 20.279], [-0.37, 11.241, 22.376], [3.131, 5.99, 22.371], [8.326, 9.367, 19.702], [4.742, 6.023, 18.176], [4.94, 4.829, 19.754], [-0.328, 6.794, 18.187], [6.669, 5.807, 20.314], [1.572, 5.711, 18.276], [8.727, 2.754, 19.014], [4.881, 8.576, 23.473], [1.38, 3.327, 23.475], [-0.37, 9.872, 23.851], [4.751, 9.774, 19.67], [3.034, 11.022, 20.216], [3.448, 3.441, 19.441], [8.38, 1.851, 22.085], [1.341, 9.489, 19.836], [4.879, 9.825, 21.888], [2.986, 1.805, 18.337], [3.138, 8.409, 20.137], [4.881, 7.102, 22.083], [8.904, 8.4, 17.668], [6.628, 9.873, 23.848], [-0.35, 10.862, 20.115], [6.63, 4.624, 23.849], [4.918, 1.005, 18.355], [-0.373, 4.623, 23.846], [-0.37, 5.991, 22.372], [8.381, 8.576, 23.476], [8.381, 7.103, 22.085], [-0.324, 5.413, 20.099], [8.221, 4.593, 19.725], [7.889, 9.815, 14.808], [-0.008, 6.212, 16.235], [3.004, 2.13, 14.595], [6.683, 7.117, 17.651], [3.132, 10.333, 15.564], [9.052, 5.125, 15.222], [1.073, 2.74, 18.997], [2.794, 7.6, 16.238], [3.833, 9.092, 17.926], [1.374, 4.344, 16.131], [8.276, 10.752, 18.136], [8.478, 5.669, 18.131], [4.88, 3.752, 15.198], [2.248, 9.256, 16.56], [1.152, 6.735, 14.469], [2.783, 9.706, 13.161], [6.382, 2.952, 15.052]]}, "run_times": ["melt and quench of 2 cells with the learned potential PET-MAD, 64 runs (161 atoms): 1,907 to 6,423 s each on 4 vCPUs (AMD EPYC, Intel Xeon).", "r²SCAN relaxation, 124 runs (161 atoms): 119 to 1,151 s each on 16 vCPUs (AMD EPYC, Intel Xeon).", "HSE06 single point, 4 runs (161 atoms): 482 to 932 s each on 16 vCPUs (AMD EPYC, Intel Xeon)."]}